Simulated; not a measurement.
{"formula": "Sr8Mn3RuO16", "space_group": "I4/mmm", "property": "band gap", "method": {"name": "HSE06, without phonons or spin–orbit coupling", "program": "dft", "known_error": "In our tests HSE06 left no gap in two magnets that are measured to have one of about 1 eV or more."}, "notes": ["The calculation keeps the crystal's symmetry, so it could miss a gap that needs orbitals or charges to order, or atoms to pair.", "Spin–orbit coupling, which is left out, can open a gap in a partly filled 4d or 5d shell.", "An atomic sphere holds only a third to three quarters of a 4d or 5d ion's spin.", "The remaining notes are on the crystal's structure and ground state.", "r²SCAN+U can choose the wrong magnetic order, or give one to a crystal that really has none."], "caution": "The crystal's structure or ground state is in some doubt; see the notes after the results.", "structure": {"cell": {"a": 5.462, "c": 24.91}, "sites": [["Sr", "4e", 0, 0, 0.1793], ["Sr", "4e", 0, 0, 0.3194], ["Sr", "8g", 0, 0.5, 0.0741], ["Mn", "2a", 0, 0, 0], ["Mn", "4d", 0, 0.5, 0.25], ["Ru", "2b", 0, 0, 0.5], ["O", "4e", 0, 0, 0.0778], ["O", "4e", 0, 0, 0.4204], ["O", "8f", 0.25, 0.25, 0.25], ["O", "8g", 0, 0.5, 0.1717], ["O", "8h", 0.2511, 0.2511, 0]], "relaxed_in": "r²SCAN+U (U = 1.7 eV on Mn)", "starting_structure": "a guess, made by putting other elements into another crystal's structure, and relaxing or resizing it with learned potentials"}, "values": {"band_gap_eV": 0.0, "sizes_of_the_largest_moments_within_atomic_spheres_μB": {"Mn": 3.13, "Ru": 1.61, "O": 0.14}}, "ground_state": {"method": "r²SCAN+U", "program": "dft", "energy_above_hull_meV_per_atom": 2, "band_gap_eV": 0.0, "magnetic_order": "antiferromagnetic", "kind_of_order_is_decided_in_this_method": false}, "notes_on_the_results": {"notes": ["The remaining notes are on the crystal's structure and ground state.", "The magnetic order is undecided, since the lowest states are too close to rank with confidence.", "In its magnetic order, a distortion strains the crystal by up to 0.9%, which is averaged out in the structure that is given.", "The crystal comes out as a metal with its U, which suits insulators: a U favours moments, and an order of charges or orbitals that would open a gap can be missed.", "The ground state leaves out spin–orbit coupling, which is strong on Ru, and can change or remove the moments, and with them the order and any gap."]}, "run_times": {"this_property": ["HSE06 single point with band energies, 2 runs (56 atoms, 9 k-points, bands at 5 k-points, spin-polarised): 19 to 23 min each on 32 vCPUs (AMD EPYC).", "PBEsol+U single point, 6 runs (56 atoms, 6 k-points, spin-polarised): 39 to 76 s each on 4 vCPUs (AMD EPYC), summing to 5.0 min.", "PBEsol+U search for the lowest filling of the orbitals (56 atoms, 6 k-points, spin-polarised, light settings): 4.2 min on 4 vCPUs (AMD EPYC).", "Together these used 23 vCPU-hours."]}}